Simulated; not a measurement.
{"formula": "CaO", "space_group": "Fm-3m", "property": "the elastic constants, and the bulk, shear and Young's moduli", "method": {"name": "small strains, starting from the crystal as relaxed in revPBE", "program": "our DFT code", "run_in": "revPBE", "as_run": ["Our DFT code strained the relaxed crystal, in revPBE."], "in_general": "The cell is strained slightly along each independent direction, its atoms are relaxed, and the elastic constants are read from the stresses, in the ground state's own method and magnetic order. The moduli are Hill's means for a dense polycrystal at 0 K. They say how a perfect crystal gives at first, and nothing of when it yields or breaks. Our DFT code, VASP or ABINIT gives the forces and stresses, and our own scripts fit the constants to them. Outside our DFT code they also relax the atoms, and they correct VASP's stress for its cutoff."}, "notes": ["Our DFT code strained the relaxed crystal, in revPBE."], "values": {"bulk_modulus_in_GPa": 97, "shear_modulus_in_GPa": 69, "Young's_modulus_in_GPa": 168}, "structure": {"cell": {"a": 4.874}, "sites": [["Ca", "4a", 0, 0, 0], ["O", "4b", 0.5, 0.5, 0.5]], "relaxed_in": "revPBE", "starting_structure": "a measured one from the Crystallography Open Database"}, "notes_on_the_results": {"notes": ["Elastic constants in GPa (atoms relaxed under strains of about 1%): C₁₁ = 181, C₁₂ = 55.3, C₄₄ = 74.1.", "A polycrystal, by Hill's mean: bulk modulus 97.3 GPa, shear modulus 69.5 GPa, Young's modulus 168 GPa, Poisson's ratio 0.21."]}, "run_times": {"this_calculation": ["Our DFT code, revPBE relaxation in a fixed cell for the elastic constants, 2 runs (2 atoms, 9×9×9 k-mesh, 1 step): 1 to 3 s each on 4 vCPUs (Intel Xeon)."]}}